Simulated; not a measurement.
{"formula": "Ca3Mg9Ag2", "space_group": "Immm", "property": "relaxed structure and formation energy", "method": {"name": "r²SCAN", "program": "dft", "known_error": "On alloys and other crystals with few anions or none in our tests, it missed measured formation enthalpies by 0.05 eV per atom and volumes by 1.5% on average. Its competing phases and elements may have used any of our builds. Put on one zero, their energies agreed within 0.13 meV per atom in nine of ten, but about one magnetic run in fifty ended in another state."}, "notes": ["A learned potential took the relaxation's first steps, and DFT finished it. No distortion of lower symmetry was looked for, except any that an order of spins or orbitals brings, so the crystal may be unstable against one.", "The hull is built from a list of measured and predicted phases of these elements, in the same method. Most of those were relaxed by a learned potential and then loosely by DFT, which in a few left the potential's cell as it was.", "In our tests the cohesive energies of 22 transition metals missed by 0.4 eV per atom on average, and a compound carries its elements' errors in proportion.", "The states at the Fermi level are averaged over about 0.1 eV.", "A label such as Ca1 counts that element's sites, in the structure's order.", "The formation energy is relative to fcc Ca, hcp Mg and fcc Ag.", "Our list of phases has no other structure of this formula, so none was compared."], "values": {"formation_energy_eV_per_atom": -0.071, "energy_above_hull_meV_per_atom": 84, "cohesive_energy_eV_per_atom": 2.03, "band_gap_eV": 0.0, "states_at_fermi_level_per_eV_per_atom": 0.53, "unenhanced_sommerfeld_coefficient_mJ_per_K2_per_mol_of_atoms": 1.24, "density_g_per_cm3": 2.61, "volume_Å3_per_atom": 25.24, "magnetic_order": "none", "dimensions_of_bonding": 3, "is_polar": false, "nearest_neighbours_Å": {"Mg–Ag": 2.85, "Mg–Mg": 2.97, "Ca–Ag": 3.14, "Ca–Mg": 3.36}, "neighbours": {"Ca1": "12 Mg (8 at 3.36 and 4 at 3.56 Å) and 2 Ca at 3.73 Å", "Ca2": "2 Ag at 3.14 Å (71° apart), 12 Mg at 3.55 to 3.80 Å and 1 Ca at 3.73 Å", "Mg1": "4 Mg at 2.99 Å, 4 Ag at 3.08 Å and 4 Ca at 3.55 Å", "Mg2": "5 Mg at 2.97 to 3.26 Å, 2 Ag at 3.04 Å and 4 Ca (1 at 3.56, 2 at 3.64 and 1 at 3.80 Å)", "Mg3": "1 Ag at 2.85 Å, 5 Mg at 2.97 to 3.34 Å and 4 Ca (2 at 3.36 and 2 at 3.57 Å)", "Ag": "8 Mg (2 at 2.85, 4 at 3.04 and 2 at 3.08 Å) and 2 Ca at 3.14 Å"}, "shortest_distances_of_other_pairs_Å": {"Ag–Ag": 3.66}, "lowest_mixture_of_other_formulas": [{"formula": "CaMg2", "space_group": "P6_3/mmc", "share_of_atoms": 0.387, "formation_energy_eV_per_atom": -0.131, "structure_is_from": "the Materials Project"}, {"formula": "CaMg2Ag", "space_group": "Cmcm", "share_of_atoms": 0.341, "formation_energy_eV_per_atom": -0.213, "structure_is_from": "OQMD"}, {"formula": "Mg26Ag7", "space_group": "Fm-3", "share_of_atoms": 0.272, "formation_energy_eV_per_atom": -0.117, "structure_is_from": "the Materials Project"}], "energy_above_that_mixture_meV_per_atom": 84}, "structure": {"cell": {"a": 4.959, "b": 11.358, "c": 12.549}, "sites": [["Ca", "2a", 0, 0, 0], ["Ca", "4i", 0, 0, 0.2972], ["Mg", "2d", 0.5, 0, 0.5], ["Mg", "8l", 0, 0.2791, 0.1299], ["Mg", "8l", 0, 0.3647, 0.3668], ["Ag", "4h", 0, 0.1612, 0.5]], "relaxed_in": "r²SCAN", "before_relaxation": {"source": "a calculated one from the Alexandria database", "space_group": "Immm", "cell": {"a": 4.978, "b": 11.278, "c": 12.706}, "sites": [["Ca", "2a", 0, 0, 0], ["Ca", "4i", 0, 0, 0.2943], ["Mg", "2d", 0.5, 0, 0.5], ["Mg", "8l", 0, 0.2798, 0.1329], ["Mg", "8l", 0, 0.3645, 0.3664], ["Ag", "4h", 0, 0.1572, 0.5]]}}, "notes_on_the_results": {"notes": ["No moments survive from a start with parallel spins."]}, "run_times": {"relaxation_and_ground_state": ["The learned potential PET-MAD, first guess at the structure, which DFT may not use (14 atoms): 14 s on 4 vCPUs (AMD EPYC).", "r²SCAN single point, 2 runs (14 atoms): 19 s (24 k-points, spin-polarised) and 20 s (135 k-points, light settings) on 4 vCPUs (Intel Xeon).", "r²SCAN single point, 2 runs (14 atoms): 12 s (135 k-points, spin-polarised, light settings) and 15 s (320 k-points) on 16 vCPUs.", "r²SCAN relaxation, 2 runs (14 atoms): 9 s (135 k-points, 5 steps) and 11 s (320 k-points, 4 steps) on 16 vCPUs (AMD EPYC).", "r²SCAN single point with band energies (14 atoms, 144 k-points, bands at 114 k-points): 22 s on 16 vCPUs (Intel Xeon).", "Together these used 22 vCPU-minutes."]}}